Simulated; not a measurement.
{"property": "hyperfine couplings of a paramagnetic defect, as ESR and ENDOR would see them", "host": "4H-SiC", "formula": "SiC", "defect": "B on a site of Si next to an interstitial O", "symbol": "B_Si–O_i", "charge": 0, "spin_S": "1/2", "lies_on": "the hexagonal site of Si", "method": "Every coupling is calculated by DFT, and not measured, in the plane-wave PAW program VASP 6.6.1 (a patched build), with the tensors as in Szász, Hornos, Marsman and Gali (Phys. Rev. B 88, 075202). Each is under its method's name: the screened hybrid HSE06; DD-PBE0, an unscreened hybrid with a share of 1/ε∞ = 0.151 of exact exchange (with ε∞ from r²SCAN in our DFT code); the meta-GGA r²SCAN; or the GGA PBEsol. With less exact exchange a trapped carrier tends to spread further. The cell has 160 sites, on r²SCAN's lattice from our DFT code, with the Γ point alone, a cutoff of 400 eV and the PAW files B, C, O and Si_GW. The starting structure and the spin came from an earlier search over sites, shapes and spins, in r²SCAN and HSE06 in our DFT code. HSE06 relaxed it at that spin, aiming at forces under 0.05 eV/Å. Each method was then made self-consistent at that one structure and spin, from HSE06's orbitals. To show the one k-point's error, which is probably smaller in the hybrids, PBEsol was also run on a 2×2×2 Monkhorst–Pack mesh. The contact term includes VASP's perturbative term for the core's polarisation at B, C and O, which VASP finds with a GGA's potential in every method. It leaves out the frozen core's polarisation at Si. The calculation is scalar-relativistic, with no spin–orbit coupling, and so has no g shift and no orbital term. It has no vibrations either. Nuclear spins, moments and abundances are from EasySpin's table, after Stone (IAEA INDC(NDS)-0658 and 0650).", "lab_check": "For nuclei other than transition-metal guests' own, the method passed its check against 73 measured couplings of 45 centres: HSE06's median error in a coupling's size was 7%, with 65 within 30%. DD-PBE0's was 7%, r²SCAN's 10% and PBEsol's 19%. HSE06's median error in 16 measured quadrupole couplings' sizes was 8%, and 58 of 71 centres had the point group of their source's model. Signs weren't checked, and many of the measured values were read from abstracts or from others' tables. Another 8 measured centres have no finished calculation.", "known_error": "In tests in HSE06 on a few centres, the largest coupling of the atom with the most spin changed by up to 7% in a cell twice as large (5 centres, in SiC, AlN, Si₃N₄ and HfO₂), by up to 3% with a higher cutoff and finer grids (9 centres), and by under 1% when relaxed further (10). In the first two of those tests, weaker couplings changed by up to 11% and 6%. All of those were at the Γ point. For five more centres in smaller cells of InGaZnO₄, In₂O₃ and ZnO, three of them at a mean-value point, the higher cutoff and finer grids changed none by over 4%. In narrower gaps the spin reaches further, and the errors are larger: for Se⁺ in Si, in PBEsol, 512 sites on a mesh changed the nearest Si's coupling by about 20%, and a weaker one by over a factor of two. Each PAW file was tested on a few small radicals or free ions, against all-electron X2C in PySCF in the same functional, with the coupling's operator by our own code. Each isotope below has VASP's error in a for the worst test with s-like spin, and for the worst with pure p or d spin, whose a comes from polarisation alone, where there was such a test. Those errors are percentages of the all-electron HSE06 value, and a positive one lies on the side away from zero. With p or d spin, much of r²SCAN's and PBEsol's difference from HSE06 in a is this error in the core's treatment, so b and the atoms' spins compare the functionals more fairly. The field gradients weren't tested in that way. Quadrupole couplings of B, Zn, Ga, Ge and In may be somewhat off. Searching 61 defects again, with three times the random moves, found a lower state at 7 of their 183 stable charges (4%).", "definitions": "Couplings are for H = S·A·I, with the state's whole spin S, and include the sign of the isotope's magnetic moment. The isotropic part a is the contact term. The axial part b is half of the dipolar principal value of largest size, so an axial tensor has a + 2b along its axis and a − b across it. At g = 2, 28.0 MHz splits a line by 1 mT. Vzz is the electric field gradient's principal value of largest size, and η is |Vxx − Vyy|/|Vzz|. In the methods other than HSE06, b and Vzz are from the principal values whose axes lie nearest to HSE06's. An atom's spin is the net spin, in electrons, of all the space that is nearer to it than to any other atom, so a vacancy's is shared among its neighbours. The parts by angular momentum are those within its PAW sphere, which misses much of a diffuse orbital and can take in some of a neighbour's. Places are in Å from the defect's middle. They and the axes are in the Cartesian frame of the primitive cell below. A small v is a vacancy.", "structure_in_HSE06": {"in_words": "One O lies 0.90 Å from a 4-fold site of Si, with 1 B at 1.38 Å and 1 C at 1.44 Å. One B lies 0.51 Å from a 4-fold site of Si, with 1 O at 1.38 Å and 2 C at 1.59 Å. Those two atoms are 1.38 Å apart.", "atoms_as_element_x_y_z_spin": ["O -0.55 -0.34 0.24 0.07", "B 0.55 0.34 -0.24 0.02", "C -1.58 -0.87 -0.62 0.02", "C 1.76 -0.63 -0.57 0.01", "C 0.29 1.87 -0.57 0.01", "C 0.25 0.18 2.33 0.68", "Si -1.42 -2.60 0.07 0.00", "Si -2.99 0.12 0.07 0.00", "Si -1.34 -0.74 2.60 0.00"]}, "spin_on_all_atoms_by_element": {"HSE06": {"B": 0.02, "C": 0.85, "O": 0.07, "Si": 0.06}, "DD-PBE0": {"B": 0.02, "C": 0.84, "O": 0.07, "Si": 0.07}, "r²SCAN": {"B": 0.02, "C": 0.86, "O": 0.07, "Si": 0.05}, "PBEsol": {"B": 0.02, "C": 0.81, "O": 0.08, "Si": 0.09}, "PBEsol on the mesh": {"B": 0.02, "C": 0.81, "O": 0.08, "Si": 0.09}}, "isotopes": {"¹⁷O": {"I": "5/2", "γ/2π_MHz/T": -5.774, "Q_barn": -0.0256, "natural_abundance_percent": 0.038, "tests_on_radicals": {"with s-like spin": {"all_electron_a_in_HSE06_MHz": -275, "VASP's_error_percent": {"HSE06": 3, "r²SCAN": 15, "PBEsol": 6}}, "with pure p spin": {"all_electron_a_in_HSE06_MHz": -58.8, "VASP's_error_percent": {"HSE06": 5, "r²SCAN": 69, "PBEsol": 19}}, "VASP's_error_in_b_in_HSE06_percent": 2}}, "¹¹B": {"I": "3/2", "γ/2π_MHz/T": 13.663, "Q_barn": 0.04059, "natural_abundance_percent": 80.1, "tests_on_radicals": {"with s-like spin": {"all_electron_a_in_HSE06_MHz": 375, "VASP's_error_percent": {"HSE06": 1, "r²SCAN": 2, "PBEsol": 4}}, "with pure p spin": {"all_electron_a_in_HSE06_MHz": -22.0, "VASP's_error_percent": {"HSE06": 99, "r²SCAN": -81, "PBEsol": 5}}, "VASP's_error_in_b_in_HSE06_percent": 2}}, "¹³C": {"I": "1/2", "γ/2π_MHz/T": 10.708, "natural_abundance_percent": 1.07, "tests_on_radicals": {"with s-like spin": {"all_electron_a_in_HSE06_MHz": 288, "VASP's_error_percent": {"HSE06": 1, "r²SCAN": 9, "PBEsol": 5}}, "with pure p spin": {"all_electron_a_in_HSE06_MHz": 83.2, "VASP's_error_percent": {"HSE06": 5, "r²SCAN": 40, "PBEsol": 19}}, "VASP's_error_in_b_in_HSE06_percent": 3}}, "²⁹Si": {"I": "1/2", "γ/2π_MHz/T": -8.465, "natural_abundance_percent": 4.6832, "tests_on_radicals": {"with s-like spin": {"all_electron_a_in_HSE06_MHz": -416, "VASP's_error_percent": {"HSE06": 1, "r²SCAN": -5, "PBEsol": 2}}, "with pure p spin": {"all_electron_a_in_HSE06_MHz": -145, "VASP's_error_percent": {"HSE06": 3, "r²SCAN": -15, "PBEsol": 8}}, "VASP's_error_in_b_in_HSE06_percent": -1}}}, "about_the_shells": "No symmetry was imposed on the runs. The approximate point group has those of the crystal's operations that keep the nearby atoms within 0.07 Å (0.2 Å in a flexible network, if its bonds match), and the main spins and their couplings within 15%, in HSE06 or on a mesh if one was run. Spins and tensors are averaged over it, since the supercell and its k-point often have less symmetry than the defect. Where they split like nuclei by more than that, the group found is too low. A shell is the nuclei of one element that lie about as far from the defect's middle and whose principal values match within about 5% of the largest, by symmetry or by chance. Its values are their mean, and its place, neighbours and axis are those of one of them. Only the defect's own atoms, those with the most spin and the most strongly coupled are given, and none that lies nearly as close to the defect's image in the next cell. The values are for one frozen structure, whose spin can be gathered on fewer atoms than ESR finds. A real centre that hops or tunnels between like distortions shows their average, and one on another of the host's sites may differ.", "approximate_point_group": "C1", "shells": [{"nucleus": "¹⁷O", "count": 1, "role": "the defect's own", "place_Å": "-0.55 -0.34 0.24", "from_the_nearest_atom_with_the_most_spin_Å": 2.29, "neighbours": "1 B at 1.38 Å and 1 C at 1.44 Å", "spin_on_each_atom": {"HSE06": 0.071, "DD-PBE0": 0.073, "r²SCAN": 0.07, "PBEsol": 0.079, "PBEsol on the mesh": 0.078}, "spin_in_its_sphere_in_HSE06": {"s": 0.014, "p": 0.046}, "isotropic_a_MHz": {"HSE06": -130, "DD-PBE0": -130, "r²SCAN": -134, "PBEsol": -132, "PBEsol on the mesh": -130}, "core's_part_of_a_in_HSE06_MHz": 5.47, "axial_b_MHz": {"HSE06": -9.63, "DD-PBE0": -9.89, "r²SCAN": -9.64, "PBEsol": -10.5, "PBEsol on the mesh": -10.2}, "principal_values_in_HSE06_MHz": [-149, -121, -120], "axis_of_b_in_HSE06": "-0.05 0.08 1.00", "quadrupole_coupling_eQVzz/h_MHz": {"HSE06": -9.91, "DD-PBE0": -9.79, "r²SCAN": -9.82, "PBEsol": -9.33, "PBEsol on the mesh": -9.36}, "η_in_HSE06": 0.8}, {"nucleus": "¹¹B", "count": 1, "role": "the defect's own", "place_Å": "0.55 0.34 -0.24", "from_the_nearest_atom_with_the_most_spin_Å": 2.59, "neighbours": "1 O at 1.38 Å and 2 C at 1.59 Å", "spin_on_each_atom": {"HSE06": 0.018, "DD-PBE0": 0.02, "r²SCAN": 0.016, "PBEsol": 0.024, "PBEsol on the mesh": 0.024}, "isotropic_a_MHz": {"HSE06": -2.04, "DD-PBE0": -1.76, "r²SCAN": -1.77, "PBEsol": -0.72, "PBEsol on the mesh": -0.79}, "core's_part_of_a_in_HSE06_MHz": -0.03, "axial_b_MHz": {"HSE06": 2.22, "DD-PBE0": 2.25, "r²SCAN": 2.26, "PBEsol": 2.3, "PBEsol on the mesh": 2.29}, "principal_values_in_HSE06_MHz": [-4.57, -3.96, 2.4], "axis_of_b_in_HSE06": "-0.32 -0.17 0.93", "quadrupole_coupling_eQVzz/h_MHz": {"HSE06": 4.33, "DD-PBE0": 4.24, "r²SCAN": 4.29, "PBEsol": 3.96, "PBEsol on the mesh": 3.96}, "η_in_HSE06": 0.35}, {"nucleus": "¹³C", "count": 1, "role": "the one with the most spin in HSE06", "place_Å": "0.25 0.18 2.33", "neighbours": "3 Si at 1.82 to 1.86 Å", "spin_on_each_atom": {"HSE06": 0.68, "DD-PBE0": 0.658, "r²SCAN": 0.678, "PBEsol": 0.596, "PBEsol on the mesh": 0.597}, "spin_in_its_sphere_in_HSE06": {"s": 0.025, "p": 0.356}, "isotropic_a_MHz": {"HSE06": 89.4, "DD-PBE0": 81.2, "r²SCAN": 141, "PBEsol": 68.5, "PBEsol on the mesh": 68.7}, "core's_part_of_a_in_HSE06_MHz": -73.0, "axial_b_MHz": {"HSE06": 63.2, "DD-PBE0": 61.9, "r²SCAN": 64.7, "PBEsol": 55.5, "PBEsol on the mesh": 55.6}, "principal_values_in_HSE06_MHz": [216, 26.4, 26.0], "axis_of_b_in_HSE06": "0.10 0.06 0.99"}, {"nucleus": "¹³C", "count": 2, "place_Å": "1.76 -0.75 4.53", "from_the_nearest_atom_with_the_most_spin_Å": 2.83, "neighbours": "4 Si at 1.87 to 1.89 Å", "spin_on_each_atom": {"HSE06": 0.043, "DD-PBE0": 0.044, "r²SCAN": 0.045, "PBEsol": 0.049, "PBEsol on the mesh": 0.049}, "spin_in_its_sphere_in_HSE06": {"s": 0.004, "p": 0.022}, "isotropic_a_MHz": {"HSE06": 25.9, "DD-PBE0": 25.0, "r²SCAN": 28.6, "PBEsol": 23.6, "PBEsol on the mesh": 22.2}, "core's_part_of_a_in_HSE06_MHz": -4.2, "axial_b_MHz": {"HSE06": 4.48, "DD-PBE0": 4.63, "r²SCAN": 4.75, "PBEsol": 4.95, "PBEsol on the mesh": 5.02}, "principal_values_in_HSE06_MHz": [34.8, 21.5, 21.3], "axis_of_b_in_HSE06": "0.29 -0.21 0.93"}, {"nucleus": "²⁹Si", "count": 2, "place_Å": "0.22 1.97 2.64", "from_the_nearest_atom_with_the_most_spin_Å": 1.82, "neighbours": "4 C at 1.82 to 1.89 Å", "spin_on_each_atom": {"HSE06": 0.014, "DD-PBE0": 0.016, "r²SCAN": 0.011, "PBEsol": 0.018, "PBEsol on the mesh": 0.018}, "spin_in_its_sphere_in_HSE06": {"s": -0.004, "p": -0.008, "d": 0.013}, "isotropic_a_MHz": {"HSE06": 32.7, "DD-PBE0": 29.7, "r²SCAN": 33.3, "PBEsol": 23.7, "PBEsol on the mesh": 23.3}, "axial_b_MHz": {"HSE06": 0.92, "DD-PBE0": 0.8, "r²SCAN": 0.81, "PBEsol": 0.52, "PBEsol on the mesh": 0.51}, "principal_values_in_HSE06_MHz": [34.5, 32.5, 31.0]}, {"nucleus": "²⁹Si", "count": 1, "place_Å": "-1.34 -0.74 2.60", "from_the_nearest_atom_with_the_most_spin_Å": 1.86, "neighbours": "4 C at 1.86 to 1.91 Å", "spin_on_each_atom": {"HSE06": -0.002, "DD-PBE0": -0.001, "r²SCAN": -0.005, "PBEsol": 0.0, "PBEsol on the mesh": 0.001}, "spin_in_its_sphere_in_HSE06": {"s": -0.003, "p": -0.008, "d": 0.005}, "isotropic_a_MHz": {"HSE06": 23.4, "DD-PBE0": 21.0, "r²SCAN": 24.3, "PBEsol": 17.4, "PBEsol on the mesh": 16.3}, "axial_b_MHz": {"HSE06": 0.7, "DD-PBE0": 0.6, "r²SCAN": 0.85, "PBEsol": 0.48, "PBEsol on the mesh": 0.49}, "principal_values_in_HSE06_MHz": [24.8, 22.8, 22.7], "axis_of_b_in_HSE06": "0.85 0.49 -0.19"}, {"nucleus": "¹³C", "count": 1, "place_Å": "-1.58 -0.87 -0.62", "from_the_nearest_atom_with_the_most_spin_Å": 3.62, "neighbours": "1 O at 1.44 Å and 3 Si at 1.86 to 1.88 Å", "spin_on_each_atom": {"HSE06": 0.022, "DD-PBE0": 0.023, "r²SCAN": 0.025, "PBEsol": 0.026, "PBEsol on the mesh": 0.025}, "spin_in_its_sphere_in_HSE06": {"s": 0.002, "p": 0.014}, "isotropic_a_MHz": {"HSE06": 11.4, "DD-PBE0": 12.0, "r²SCAN": 14.5, "PBEsol": 13.8, "PBEsol on the mesh": 14.9}, "core's_part_of_a_in_HSE06_MHz": -2.82, "axial_b_MHz": {"HSE06": 3.46, "DD-PBE0": 3.53, "r²SCAN": 3.64, "PBEsol": 3.59, "PBEsol on the mesh": 3.52}, "principal_values_in_HSE06_MHz": [18.3, 8.27, 7.68], "axis_of_b_in_HSE06": "0.58 0.37 0.72"}, {"nucleus": "²⁹Si", "count": 1, "place_Å": "3.29 -1.64 5.14", "from_the_nearest_atom_with_the_most_spin_Å": 4.52, "neighbours": "4 C at 1.87 to 1.89 Å", "spin_on_each_atom": {"HSE06": 0.009, "DD-PBE0": 0.009, "r²SCAN": 0.009, "PBEsol": 0.01, "PBEsol on the mesh": 0.01}, "spin_in_its_sphere_in_HSE06": {"s": 0.001, "p": 0.004, "d": 0.001}, "isotropic_a_MHz": {"HSE06": -10.3, "DD-PBE0": -10.5, "r²SCAN": -11.6, "PBEsol": -10.8, "PBEsol on the mesh": -10.3}, "axial_b_MHz": {"HSE06": -1.58, "DD-PBE0": -1.62, "r²SCAN": -1.69, "PBEsol": -1.69, "PBEsol on the mesh": -1.7}, "principal_values_in_HSE06_MHz": [-13.5, -8.87, -8.6], "axis_of_b_in_HSE06": "0.86 -0.47 0.21"}], "agreement_between_methods": {"about": "Each is against HSE06. The overlap is 1 − Σ|s − s′|/Σ(|s| + |s′|) over all atoms, and is 1 where their spins are the same. The counts and the mean are over the shells above that have a principal value of 5 MHz or more in HSE06, and the mean is of the changes' sizes, in the principal value whose axis lies nearest to that of HSE06's largest.", "DD-PBE0": {"overlap_of_the_atoms'_spins": 0.98, "shells_with_the_same_sign_of_a": "7 of 7", "same_strongest_shell": true, "mean_change_in_the_largest_principal_value_percent": 5}, "r²SCAN": {"overlap_of_the_atoms'_spins": 0.98, "shells_with_the_same_sign_of_a": "7 of 7", "same_strongest_shell": true, "mean_change_in_the_largest_principal_value_percent": 10}, "PBEsol": {"overlap_of_the_atoms'_spins": 0.92, "shells_with_the_same_sign_of_a": "7 of 7", "same_strongest_shell": true, "mean_change_in_the_largest_principal_value_percent": 14}}, "host_crystal": {"space_group": "P6_3mc", "primitive_cell_Å": ["3.0779 0.0000 0.0000", "-1.5390 2.6655 0.0000", "0.0000 0.0000 10.0772"], "supercell_matrix": [[0, 4, 0], [2, -1, -1], [-5, -2, 0]], "nearest_image_Å": 12.3}, "run_times": ["a rough start in PBEsol or PBEsol+U, an HSE06 relaxation, and the couplings in HSE06 and then in the three other methods, and in PBEsol on a mesh, in VASP (161 atoms): 3,599 s on 16 vCPUs (AMD EPYC)."]}